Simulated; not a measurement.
{"formula": "Hg2W2O7", "space_group": "P2/c", "property": "relaxed structure and formation energy", "method": {"name": "r²SCAN", "program": "our DFT code", "known_error": "On oxides and halides in our tests, it missed measured formation enthalpies by 0.07 eV per atom and volumes by 1% on average. Its competing phases and elements may have used any of our builds. Put on one zero, their energies agreed within 0.13 meV per atom in nine of ten, but about one magnetic run in fifty ended in another state."}, "notes": ["A learned potential took the relaxation's first steps, and DFT finished it. No distortion of lower symmetry was looked for, except any that an order of spins or orbitals brings, so the crystal may be unstable against one.", "The values with spin–orbit coupling rest on a further run, with no atom moved. All the others leave it out. In our tests on six compounds, our DFT code and VASP differed by 0.01 eV per atom on average in the coupling's effect on the formation energy.", "The hull is built from a list of measured and predicted phases of these elements, in the same method. Most of those were relaxed by a learned potential and then loosely by DFT, which in a few left the potential's cell as it was.", "In our tests the cohesive energies of 22 transition metals missed by 0.4 eV per atom on average, and a compound carries its elements' errors in proportion.", "A label such as O1 counts that element's sites, in the structure's order.", "The formation energy is relative to solid Hg, bcc W and O₂ molecules.", "The relaxed crystal is itself among the listed phases, one from the Materials Project.", "The gap in r²SCAN is typically 20 to 30% too narrow, by our tests."], "caution": "Some of these results are doubtful; see the notes after them.", "structure": {"cell": {"a": 6.129, "b": 3.86, "c": 14.559, "beta": 104.57}, "sites": [["Hg", "4g", 0.1474, 0.1637, 0.062], ["W", "4g", 0.3098, 0.4952, 0.8144], ["O", "2e", 0, 0.4529, 0.25], ["O", "4g", 0.294, 0.4667, 0.4307], ["O", "4g", 0.3087, 0.0325, 0.8006], ["O", "4g", 0.3687, 0.4595, 0.1686]], "relaxed_in": "r²SCAN", "before_relaxation": {"source": "a calculated one from the Materials Project", "space_group": "P2/c", "cell": {"a": 6.152, "b": 3.852, "c": 14.537, "beta": 104.8}, "sites": [["Hg", "4g", 0.1473, 0.1683, 0.0623], ["W", "4g", 0.3109, 0.4767, 0.8142], ["O", "2e", 0, 0.4776, 0.25], ["O", "4g", 0.2953, 0.4875, 0.4316], ["O", "4g", 0.3102, 0.0085, 0.8001], ["O", "4g", 0.3667, 0.4828, 0.168]]}}, "values": {"formation_energy_eV_per_atom": -1.792, "energy_above_hull_meV_per_atom": 0, "cohesive_energy_eV_per_atom": 5.13, "band_gap_eV": 2.5, "gap_is_direct": false, "least_direct_gap_eV": 2.94, "density_g_per_cm3": 8.78, "volume_Å3_per_atom": 15.15, "magnetic_order": "none", "formation_energy_with_spin_orbit_eV_per_atom": -1.779, "band_gap_with_spin_orbit_eV": 2.47, "least_direct_gap_with_spin_orbit_eV": 2.93, "dimensions_of_bonding": 3, "is_polar": false, "nearest_neighbours_Å": {"W–O": 1.73, "Hg–O": 2.12}, "neighbours": {"Hg": "2 O at 2.12 and 2.71 Å and 1 Hg at 2.55 Å [1 more O at 2.97 Å]", "W": "6 O at 1.73 to 2.25 Å [WO₆ octahedron, uneven bonds, angles 73 to 101°]", "O1": "2 W at 1.90 Å (168° apart)", "O2": "1 W at 1.73 Å and 1 Hg at 2.71 Å (W–O–Hg 139°)", "O3": "2 W at 1.80 and 2.08 Å (168° apart)", "O4": "2 W at 1.93 and 2.25 Å and 1 Hg at 2.12 Å"}, "shortest_distances_of_other_pairs_Å": {"W–W": 3.34, "Hg–W": 3.61}, "lowest_mixture_of_other_formulas": [{"formula": "Hg2WO4", "space_group": "C2/c", "share_of_atoms": 0.636, "formation_energy_eV_per_atom": -1.495, "structure_is_from": "the Materials Project"}, {"formula": "WO3", "space_group": "Pbcn", "share_of_atoms": 0.364, "formation_energy_eV_per_atom": -2.313, "structure_is_from": "the Materials Project"}], "energy_above_that_mixture_meV_per_atom": 0}, "notes_on_the_results": {"notes": ["Through its 6 O, W shares an edge with 1 W, and corners with 3 W (W–O–W 168°). That count leaves out Hg.", "Another structure of this formula, one from the Materials Project in space group C2/c, lies 1 meV per atom below the crystal, which counts as a tie, and has nearly the same volume.", "No moments survive from a start with parallel spins.", "The band gap is indirect, from the zone-boundary point k = (0, 0.5, 0) to the zone-boundary point k = (0.5, 0, 0). The least direct gap lies at Γ. Here k is in the reciprocal axes of the conventional cell."]}, "run_times": {"relaxation_and_ground_state": ["The learned potential PET-MAD, first guess at the structure, which DFT may not use (22 atoms): 12 s on 4 vCPUs (AMD EPYC).", "Our DFT code, r²SCAN single point, 3 runs (22 atoms): from 15 s (24 k-points) to 29 s (120 k-points) on 4 vCPUs, summing to 60 s.", "Our DFT code, r²SCAN relaxation (22 atoms, 36 k-points, 6 steps): 22 s on 4 vCPUs (Intel Xeon Platinum 8488C).", "Our DFT code, r²SCAN single point with band energies, 2 runs (22 atoms, 36 k-points): 19 s (bands at 40 k-points) and 29 s (bands at 89 k-points) on 4 vCPUs (AMD EPYC 9R45).", "Our DFT code, r²SCAN single point with band energies (22 atoms, 36 k-points, bands at 10 k-points): 3 s on one H100 GPU.", "Our DFT code, r²SCAN+SOC single point with band energies (22 atoms, 24 k-points, bands at 14 k-points): 63 s on 4 vCPUs (AMD EPYC).", "Together these used 14 vCPU-minutes and 3 s of an H100."]}}